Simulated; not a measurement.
{"formula": "Ra2YRuO6", "space_group": "Fm-3m", "property": "relaxed structure and formation energy", "method": {"name": "r²SCAN", "program": "dft", "known_error": "On oxides and halides in our tests, it missed measured formation enthalpies by 0.07 eV per atom and volumes by 1% on average."}, "notes": ["A learned potential took the relaxation's first steps, and DFT finished it. No distortion of lower symmetry was looked for, except any that an order of spins or orbitals brings, so the crystal may be unstable against one.", "The values with spin–orbit coupling rest on a further run, with no atom moved and the spins started along c. All the others leave it out.", "The hull is built from a list of measured and predicted phases of these elements, in the same method. Most of those were relaxed by a learned potential and then loosely by DFT, which in a few left the potential's cell as it was.", "In our tests the cohesive energies of 22 transition metals missed by 0.4 eV per atom on average, and a compound carries its elements' errors in proportion.", "The formation energy is relative to bcc Ra, hcp Y (ferromagnetic in r²SCAN, unlike the real metal; the moments lower that metal by about 40 meV per Y atom), hcp Ru and O₂ molecules.", "Our list of phases has no other structure of this formula, so none was compared.", "Nearly all the compounds of Ra from which the hull is built are copies of like elements' compounds, so a missing competing phase is likelier than usual.", "Radium has no stable isotope, so this crystal is radioactive.", "Its gap is called direct or indirect in the zone of the magnetic cell, which is twice as large as the crystal's primitive cell and folds its bands.", "The magnetic orders were compared without spin–orbit coupling, which is strong on Ru, and can change which is lowest.", "r²SCAN can choose the wrong magnetic order, or give one to a crystal that really has none."], "caution": "Some of these results are doubtful; see the notes after them.", "values": {"formation_energy_eV_per_atom": -2.681, "energy_above_hull_meV_per_atom": 0, "cohesive_energy_eV_per_atom": 5.72, "band_gap_eV": 0.98, "gap_is_direct": false, "least_direct_gap_eV": 1.1, "density_g_per_cm3": 8.16, "volume_Å3_per_atom": 15.03, "magnetic_order": "antiferromagnetic", "kind_of_order_is_decided_in_this_method": true, "net_moment_μB_per_formula_unit": 0.0, "formation_energy_with_spin_orbit_eV_per_atom": -2.68, "band_gap_with_spin_orbit_eV": 0.99, "dimensions_of_bonding": 3, "is_polar": false, "nearest_neighbours_Å": {"Ru–O": 1.97, "Y–O": 2.25, "Ra–O": 2.99}, "neighbours": {"Ra": "12 O at 2.99 Å [RaO₁₂ cuboctahedron]", "Y": "6 O at 2.25 Å [YO₆ octahedron]", "Ru": "6 O at 1.97 Å [RuO₆ octahedron]", "O": "1 Ru at 1.97 Å, 1 Y at 2.25 Å and 4 Ra at 2.99 Å"}, "shortest_distances_of_other_pairs_Å": {"Ra–Y": 3.65, "Ra–Ru": 3.65}, "lowest_mixture_of_other_formulas": [{"formula": "Ra3YRu2O9", "space_group": "P6_3/mmc", "share_of_atoms": 0.5, "formation_energy_eV_per_atom": -2.461, "structure_is_by_analogy": true}, {"formula": "Ra5Ru2O9(O2)", "space_group": "C2/c", "share_of_atoms": 0.3, "formation_energy_eV_per_atom": -2.17, "structure_is_by_analogy": true}, {"formula": "Y2O3", "space_group": "Ia-3", "share_of_atoms": 0.111, "formation_energy_eV_per_atom": -3.871, "structure_is_from": "the Materials Project"}, {"formula": "Ra3Y4O9", "space_group": "R32", "share_of_atoms": 0.089, "formation_energy_eV_per_atom": -3.401, "structure_is_by_analogy": true}], "energy_above_that_mixture_meV_per_atom": -67}, "structure": {"cell": {"a": 8.439}, "sites": [["Ra", "8c", 0.25, 0.25, 0.25], ["Y", "4a", 0, 0, 0], ["Ru", "4b", 0.5, 0.5, 0.5], ["O", "24e", 0.2664, 0, 0]], "relaxed_in": "r²SCAN", "before_relaxation": {"source": "a guess, made by putting other elements into another crystal's structure, with its cell estimated from like compounds, by learned potentials and a fit to DFT's volumes", "space_group": "Fm-3m", "cell": {"a": 8.456}, "sites": [["Ra", "8c", 0.25, 0.25, 0.25], ["Y", "4a", 0, 0, 0], ["Ru", "4b", 0.5, 0.5, 0.5], ["O", "24e", 0.265, 0, 0]]}}, "notes_on_the_results": {"notes": ["Through its 12 O, Ra shares faces with 6 Ra, 4 Y and 4 Ru, and corners with 12 Ra. Through its 6 O, Y shares faces with 8 Ra, and corners with 6 Ru. Through its 6 O, Ru shares faces with 8 Ra, and corners with 6 Y.", "The relaxed crystal is itself among the listed phases, one built by analogy with a form of Ba₂YRuO₆.", "Without a U, the gap in r²SCAN of a compound with moments on an open d shell can be several times too narrow."]}, "run_times": {"relaxation_and_ground_state": ["The learned potential PET-MAD, first guess at the structure, which DFT may not use (10 atoms): 14 s on 4 vCPUs (Intel Xeon).", "r²SCAN single point, 10 runs: from 3 s (10 atoms, 5×5×5 k-mesh, light settings) to 26 s (20 atoms, 64 k-points, spin-polarised, light settings) on 4 vCPUs (Intel Xeon), summing to 2.5 min.", "r²SCAN single point (20 atoms, 150 k-points, spin-polarised): 25 s on 16 vCPUs (Intel Xeon).", "r²SCAN relaxation (10 atoms, 5×5×5 k-mesh, spin-polarised, 5 steps): 29 s on 4 vCPUs (Intel Xeon).", "r²SCAN single point with band energies, 3 runs (20 atoms, 150 k-points, spin-polarised): from 34 s (bands at 12 k-points) to 43 s (bands at 50 k-points) on 16 vCPUs (Intel Xeon), summing to 1.9 min.", "r²SCAN single point with band energies (20 atoms, 36 k-points, bands at 12 k-points, spin-polarised): 47 s on 4 vCPUs (Intel Xeon).", "r²SCAN+SOC single point with band energies (20 atoms, 36 k-points, bands at 12 k-points): 89 s on 16 vCPUs (Intel Xeon).", "Together these used 77 vCPU-minutes."]}}